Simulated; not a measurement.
{"formula": "Ba2Pt4SnSb3", "space_group": "P-4m2", "property": "plasma frequency and Fermi velocity", "method": {"name": "r²SCAN", "program": "The DFT code and BoltzTraP2 26.3.1", "known_error": "In our tests on 28 metals, its plasma frequencies missed the measured ones by 13% in the median and were mostly too high, most of all in the magnets Fe and FeSn, at 1.7 and 2.6 times the measured."}, "notes": ["BoltzTraP2 interpolated the bands from 550 irreducible k-points. The sums over the Fermi surface are at 300 K, without spin–orbit coupling. The plasma frequency is Drude's, unscreened. All electrons are taken to have one mean free path λ, which isn't calculated. Correlations that make electrons heavier are left out."], "structure": {"cell": {"a": 4.767, "c": 10.666}, "sites": [["Ba", "2g", 0, 0.5, 0.245], ["Pt", "1a", 0, 0, 0], ["Pt", "1b", 0.5, 0.5, 0], ["Pt", "2g", 0, 0.5, 0.6218], ["Sn", "1c", 0.5, 0.5, 0.5], ["Sb", "1d", 0, 0, 0.5], ["Sb", "2g", 0, 0.5, 0.8771]], "relaxed_in": "r²SCAN", "starting_structure": "a calculated one from the Alexandria database"}, "values": {"plasma_frequency_eV": 4.19, "rms_fermi_velocity_1e5_m_per_s": 5.75, "resistivity_times_mean_free_path_1e-16_ohm_m2": 17.1, "lowest_plasma_frequency_eV": 2.57, "highest_plasma_frequency_eV": 4.8, "resistivity_times_mean_free_path_along_best_axis_1e-16_ohm_m2": 13.4, "resistivity_times_mean_free_path_along_worst_axis_1e-16_ohm_m2": 38.1}, "ground_state": {"method": "r²SCAN", "program": "dft", "energy_above_hull_meV_per_atom": 11, "magnetic_order": "none"}, "notes_on_the_results": {"notes": ["The plasma frequency is 4.80 eV in the ab plane and 2.57 along c, with a root mean square of 4.19. On their own k-mesh, these sums have 0.49 states per eV and atom at the Fermi level.", "The resistivity times λ is 13.4 × 10⁻¹⁶ Ω m² in the ab plane and 38.1 along c, with a harmonic mean of 17.1."]}, "run_times": {"this_property": ["r²SCAN single point with band energies (10 atoms, 192 k-points, bands at 40 k-points): 27 s on 4 vCPUs (AMD EPYC).", "r²SCAN single point with band energies, 6 runs (10 atoms, 192 k-points): from 15 s (bands at 105 k-points) to 41 s (bands at 320 k-points) on 16 vCPUs (AMD EPYC), summing to 3.2 min.", "BoltzTraP2, band interpolation and Boltzmann transport, 4 runs (10 atoms, 6 bands): from 4 s (40 irreducible k-points) to 6 s (550 irreducible k-points) on 4 vCPUs (Intel Xeon), summing to 20 s.", "Together these used 54 vCPU-minutes."]}}